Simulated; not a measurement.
{"subject": "A step of wet etching: the Ge–O bond of Ge(OH)₃–OGeH₃, attacked in water by HF₂⁻, with 3 further water molecules", "context": "The cluster is a free molecule that stands for one site of GeO₂, with no lattice to hold it. The etchant is met in buffered and dilute HF. Clusters and etchants are crossed systematically, so this needn't be a workable etch, and one step's rate isn't a film's etch rate.", "cluster_smiles": "[OH][Ge:1]([OH])([OH])[O:2][GeH3]", "etchant_smiles": "[F-:3].F", "numbered_atoms": "1 is the centre, 2 leaves it, and 3 or an atom like it attacks. Protons on N, O, S and halogens are free to move, so the names are of the starting forms.", "total_charge": -1, "method": {"search": "A learned potential (OrbMol-v2), with a correction for the solvent that we fitted to DFT, searched at random for the complexes, intermediates and saddles, with protons passing directly or by way of the other molecules. It kept only paths on which the named etchant breaks the named bond, though a water may bind the centre too, and which leave the cluster's other bonds whole. So an attack by another of the molecules, on another bond or on a capping group may be faster. Most of that search ran on a quicker network that we taught to copy the potential, which then refined the lowest. All structures are closed shells, so no path by way of radicals, or of the solid's own electrons and holes, was searched.", "structures_and_vibrations": "B3LYP-D4 in PySCF, in a C-PCM continuum of water with SMD's radii (but at least 2 Å for metals), then converged the lowest candidates, followed each saddle downhill to both its ends by relaxations in short steps, and gave the vibrations, by differences of its forces. Its basis is def2-SVP on H to F, and def2-TZVP on heavier atoms without the main groups' f functions, with diffuse functions on N, chalcogens and halogens. Every structure, vibration and energy here is from DFT or beyond. ", "energies": "Final energies are single points by PySCF, in the def2-TZVPD basis with density fitting, in SMD's continuum of water at 25 °C, with SMD18's radii for Br and I and at least 2 Å for each metal. Elements past Kr have def2's scalar-relativistic core potentials, and there is no other relativity, no spin–orbit coupling and no counterpoise correction. The second continuum is C-PCM, with 1.2 times the van der Waals radii (1.32 Å for H, and at least 2.4 Å for metals) and no surface tensions. The values in a vacuum are on the same structures. There most ions with two or more negative charges don't bind their last electrons, which only the basis holds in. CCSD(T) is a composite estimate of its basis limit in a vacuum, with ωB97M-V's solvation energy added: Hartree–Fock in quadruple zeta, MP2's correlation extrapolated from triple and quadruple zeta (both by PySCF), and Psi4's DLPNO-CCSD(T) less its local MP2 in triple zeta, with its normal cut-offs, but for a tight one on pairs and looser ones on triples. The bases are jun-cc-pV(n+d)Z for H, B to F and Al to Cl, cc-pwCVnZ for the d block, and aug-cc-pwCVnZ less its highest diffuse shell for the heavier p block, with core potentials from Cu on. The d block's outer cores and the heavier p block's d shells are correlated, and other cores are frozen. On 14 small reactions of ours, the local approximation was 0.014 eV (0.6% of their mean size) from canonical CCSD(T) on average, and at most 0.04 eV (3%), and bound every complex a little too weakly.", "charges_and_bond_orders": "Charges, Wiberg's bond orders (both in intrinsic atomic orbitals) and frontier levels are ωB97M-V's in SMD. Atoms are numbered by their lines in that point's own structure, and angles are in degrees.", "free_energies": "A free energy adds to each method's energy the zero-point and thermal terms of a rigid rotor and harmonic oscillator, with Grimme's free-rotor entropy for soft modes, at 1 mol/L. Each state is the lowest arrangement that was found for it, with no symmetry number or entropy of conformers, so values are for one bond. Changes of conformer and of hydrogen bonds, the moves of protons away from an intermediate's centre or within the reactants' and products' complexes, and a metal's uptake of water are all taken to be fast.", "barriers_and_rates": "The barrier is the largest rise in free energy along the path, from the separate reactants, their complex, or any intermediate that is reached before that rise's top. B3LYP-D4, with estimated thermal terms, judges which minima off the path are so reached. But where such a minimum seemed deep enough to raise the barrier, and its way in lay within about 30 kJ/mol of that top, ωB97M-V at 25 °C settles it for all methods. Every method's barrier is along the path that is lowest by ωB97M-V, which needn't be its own lowest. Rates are Eyring's, with no tunnelling or recrossing. The continuum is that of pure water at 25 °C at every temperature, which is a rough stand-in for a hot or concentrated bath, and its own entropy is counted in the energy. Bringing molecules together costs a gas's entropy here, so a barrier from the separate reactants probably grows too fast with temperature, by roughly 15 kJ/mol in 100 K, and these rates give no reliable activation energy."}, "known_errors": "These calculations missed their check against measurements, in every method. On 31 measured rates of molecules in water, ωB97M-V's barriers are 13 kJ/mol (17%) off on average, which is over a hundredfold in rate. It orders 49 of 53 clearly different pairs of molecules' rates rightly, but its differences are about as far off as the measured ones are large. Against 19 etch rates of Si, Ge and their compounds, each taken as one site's barrier, it's 27 kJ/mol (30%) off, and orders only 16 of 21 clear pairs rightly, so it doesn't predict selectivities. Its 22 activation energies are 30 kJ/mol (51%) too low on average. No molecule tested an oxidation, fluoride's attack on Si, or any bond of Si or Ge but Si–O, and nothing tested HfO₂, ZrO₂, a low-k film or any III–V compound but AlN. In our own tests, three new searches in place of the one, with an earlier and less thorough way of following them up, moved 102 barriers by 4 kJ/mol (6%) on average, 13 of them by over 10, and by at most 26. Converging and vibrating the structures again in a triple-zeta basis on every atom moved 21 smaller cases' barriers by 1.2 kJ/mol (1.4%) on average, and by at most 4. The forces leave out the grid's response. Adding it, on a finer grid, moved 34 structures' free energies by 0.3 kJ/mol on average (0.4% of a typical barrier), and by at most 3.", "separate_reactants": {"about": "The zero of every level is the cluster alone at 1 mol/L, and the etchant together with its waters at 1 mol/L, each in the continuum. The etchant's waters are arranged as in a further search, for forms with fewer hydrogen bonds, whose softer vibrations lower the free energy. ", "cluster": {"centre": "Ge2", "centre's_charge": 1.78, "centre's_neighbours": [{"atoms": "Ge2–O5", "group": "O(Ge), which leaves", "length_ang": 1.753, "bond_order": 0.81, "charge": -0.94, "hydrogen_bonds_accepted": 0}, {"atoms": "Ge2–O1", "group": "OH", "length_ang": 1.778, "bond_order": 0.77, "charge": -0.87, "hydrogen_bonds_accepted": 0, "angle_from_the_leaving_atom": 114}, {"atoms": "Ge2–O3", "group": "OH", "length_ang": 1.778, "bond_order": 0.76, "charge": -0.87, "hydrogen_bonds_accepted": 0, "angle_from_the_leaving_atom": 114}, {"atoms": "Ge2–O4", "group": "OH", "length_ang": 1.779, "bond_order": 0.77, "charge": -0.87, "hydrogen_bonds_accepted": 0, "angle_from_the_leaving_atom": 103}], "highest_filled_eV": -10.883, "lowest_empty_eV": 0.507}, "etchant_with_its_waters": {"molecules": "HF₂⁻ + 3 H₂O", "highest_filled_eV": -11.33, "imaginary_modes_counted_as_real_per_cm": ["52i"]}}, "mechanism": "associative: the centre takes a new group, and the bond breaks afterwards", "lowest_path_found": [{"point": "the reactants' complex", "molecules": "Ge₂H₆O₄ + HF₂⁻ + 3 H₂O", "free_energy_at_25_C_kJ_per_mol": {"ωB97M-V": 21.5, "PBE0-D3(BJ)": 17.1, "r²SCAN-D4": 8.8, "LC-ωPBE-D3(BJ)": 27.8, "ωB97M-V in C-PCM": 19.4}, "energy_without_thermal_terms_by_ωB97M-V_kJ_per_mol": -62.0, "centre": "Ge2", "centre's_charge": 1.76, "centre's_neighbours": [{"atoms": "Ge2–O5", "group": "O(Ge), which leaves", "length_ang": 1.773, "bond_order": 0.76, "charge": -0.93, "hydrogen_bonds_accepted": 1}, {"atoms": "Ge2–O1", "group": "OH", "length_ang": 1.773, "bond_order": 0.77, "charge": -0.87, "hydrogen_bonds_accepted": 1, "angle_from_the_leaving_atom": 111}, {"atoms": "Ge2–O3", "group": "OH", "length_ang": 1.768, "bond_order": 0.8, "charge": -0.89, "hydrogen_bonds_accepted": 0, "angle_from_the_leaving_atom": 108}, {"atoms": "Ge2–O4", "group": "OH", "length_ang": 1.776, "bond_order": 0.78, "charge": -0.87, "hydrogen_bonds_accepted": 0, "angle_from_the_leaving_atom": 113}]}, {"point": "saddle 1", "what": "Between the two ends of its descents, Ge2–F7 forms.", "unstable_mode_per_cm": "118i", "that_mode_mostly_changes": ["Ge2–F7"], "free_energy_at_25_C_kJ_per_mol": {"ωB97M-V": 46.2, "PBE0-D3(BJ)": 48.2, "r²SCAN-D4": 36.8, "LC-ωPBE-D3(BJ)": 56.0, "ωB97M-V in C-PCM": 38.9}, "energy_without_thermal_terms_by_ωB97M-V_kJ_per_mol": -41.8, "centre": "Ge2", "centre's_charge": 1.74, "centre's_neighbours": [{"atoms": "Ge2–O5", "group": "O(Ge), which leaves", "length_ang": 1.774, "bond_order": 0.74, "charge": -0.92, "hydrogen_bonds_accepted": 1}, {"atoms": "Ge2–O1", "group": "OH", "length_ang": 1.773, "bond_order": 0.79, "charge": -0.89, "hydrogen_bonds_accepted": 0, "angle_from_the_leaving_atom": 116}, {"atoms": "Ge2–O3", "group": "OH", "length_ang": 1.782, "bond_order": 0.77, "charge": -0.87, "hydrogen_bonds_accepted": 0, "angle_from_the_leaving_atom": 120}, {"atoms": "Ge2–O4", "group": "OH", "length_ang": 1.828, "bond_order": 0.65, "charge": -0.86, "hydrogen_bonds_accepted": 1, "angle_from_the_leaving_atom": 97}, {"atoms": "Ge2–F7", "group": "F", "length_ang": 2.371, "bond_order": 0.17, "charge": -0.63, "hydrogen_bonds_accepted": 1, "angle_from_the_leaving_atom": 81}]}, {"point": "intermediate 1", "what": "an adduct", "molecules": "Ge₂H₆O₄F⁻ + HF + 3 H₂O", "free_energy_at_25_C_kJ_per_mol": {"ωB97M-V": 18.0, "PBE0-D3(BJ)": 23.1, "r²SCAN-D4": 7.6, "LC-ωPBE-D3(BJ)": 27.5, "ωB97M-V in C-PCM": 8.2}, "energy_without_thermal_terms_by_ωB97M-V_kJ_per_mol": -64.8, "centre": "Ge2", "centre's_charge": 1.75, "centre's_neighbours": [{"atoms": "Ge2–O5", "group": "O(Ge), which leaves", "length_ang": 1.874, "bond_order": 0.56, "charge": -0.88, "hydrogen_bonds_accepted": 1}, {"atoms": "Ge2–O1", "group": "OH", "length_ang": 1.798, "bond_order": 0.73, "charge": -0.88, "hydrogen_bonds_accepted": 0, "angle_from_the_leaving_atom": 90}, {"atoms": "Ge2–O3", "group": "OH", "length_ang": 1.8, "bond_order": 0.73, "charge": -0.88, "hydrogen_bonds_accepted": 0, "angle_from_the_leaving_atom": 91}, {"atoms": "Ge2–O4", "group": "OH", "length_ang": 1.814, "bond_order": 0.69, "charge": -0.85, "hydrogen_bonds_accepted": 1, "angle_from_the_leaving_atom": 92}, {"atoms": "Ge2–F7", "group": "F", "length_ang": 1.917, "bond_order": 0.43, "charge": -0.63, "hydrogen_bonds_accepted": 1, "angle_from_the_leaving_atom": 180}]}, {"point": "saddle 2", "what": "Between the two ends of its descents, H22 moves from O10 to O5.", "unstable_mode_per_cm": "547i", "that_mode_mostly_changes": ["O5–H22", "O10–H22"], "free_energy_at_25_C_kJ_per_mol": {"ωB97M-V": 35.9, "PBE0-D3(BJ)": 33.5, "r²SCAN-D4": 14.9, "LC-ωPBE-D3(BJ)": 42.0, "ωB97M-V in C-PCM": 26.7}, "energy_without_thermal_terms_by_ωB97M-V_kJ_per_mol": -54.1, "centre": "Ge2", "centre's_charge": 1.75, "centre's_neighbours": [{"atoms": "Ge2–O5", "group": "O(Ge), which leaves", "length_ang": 1.913, "bond_order": 0.51, "charge": -0.86, "hydrogen_bonds_accepted": 1}, {"atoms": "Ge2–O1", "group": "OH", "length_ang": 1.806, "bond_order": 0.72, "charge": -0.88, "hydrogen_bonds_accepted": 0, "angle_from_the_leaving_atom": 88}, {"atoms": "Ge2–O3", "group": "OH", "length_ang": 1.819, "bond_order": 0.68, "charge": -0.86, "hydrogen_bonds_accepted": 1, "angle_from_the_leaving_atom": 89}, {"atoms": "Ge2–O4", "group": "OH", "length_ang": 1.785, "bond_order": 0.76, "charge": -0.91, "hydrogen_bonds_accepted": 0, "angle_from_the_leaving_atom": 96}, {"atoms": "Ge2–F7", "group": "F", "length_ang": 1.882, "bond_order": 0.47, "charge": -0.66, "hydrogen_bonds_accepted": 0, "angle_from_the_leaving_atom": 175}], "other_changing_bonds": [{"atoms": "O5–H22", "length_ang": 1.236, "bond_order": 0.39}, {"atoms": "O10–H22", "length_ang": 1.178, "bond_order": 0.45}]}, {"point": "intermediate 2", "what": "an adduct", "molecules": "Ge₂H₇O₄F + F⁻ + 3 H₂O", "free_energy_at_25_C_kJ_per_mol": {"ωB97M-V": 16.2, "PBE0-D3(BJ)": 23.1, "r²SCAN-D4": 8.7, "LC-ωPBE-D3(BJ)": 26.1, "ωB97M-V in C-PCM": 15.2}, "energy_without_thermal_terms_by_ωB97M-V_kJ_per_mol": -72.0, "centre": "Ge2", "centre's_charge": 1.76, "centre's_neighbours": [{"atoms": "Ge2–O5", "group": "OH(Ge), which leaves", "length_ang": 2.022, "bond_order": 0.39, "charge": -0.79, "hydrogen_bonds_accepted": 0}, {"atoms": "Ge2–O1", "group": "OH", "length_ang": 1.785, "bond_order": 0.76, "charge": -0.9, "hydrogen_bonds_accepted": 0, "angle_from_the_leaving_atom": 92}, {"atoms": "Ge2–O3", "group": "OH", "length_ang": 1.781, "bond_order": 0.77, "charge": -0.9, "hydrogen_bonds_accepted": 0, "angle_from_the_leaving_atom": 92}, {"atoms": "Ge2–O4", "group": "OH", "length_ang": 1.802, "bond_order": 0.71, "charge": -0.88, "hydrogen_bonds_accepted": 0, "angle_from_the_leaving_atom": 83}, {"atoms": "Ge2–F7", "group": "F", "length_ang": 1.846, "bond_order": 0.5, "charge": -0.65, "hydrogen_bonds_accepted": 0, "angle_from_the_leaving_atom": 174}]}, {"point": "saddle 3", "what": "Between the two ends of its descents, Ge2–O5 breaks.", "unstable_mode_per_cm": "65i", "that_mode_mostly_changes": ["Ge2–O5"], "free_energy_at_25_C_kJ_per_mol": {"ωB97M-V": 31.2, "PBE0-D3(BJ)": 31.4, "r²SCAN-D4": 20.8, "LC-ωPBE-D3(BJ)": 38.4, "ωB97M-V in C-PCM": 25.5}, "energy_without_thermal_terms_by_ωB97M-V_kJ_per_mol": -54.1, "centre": "Ge2", "centre's_charge": 1.81, "centre's_neighbours": [{"atoms": "Ge2–O5", "group": "OH(Ge), which leaves", "length_ang": 2.782, "bond_order": 0.08, "charge": -0.86, "hydrogen_bonds_accepted": 1}, {"atoms": "Ge2–O1", "group": "OH", "length_ang": 1.757, "bond_order": 0.81, "charge": -0.89, "hydrogen_bonds_accepted": 0, "angle_from_the_leaving_atom": 84}, {"atoms": "Ge2–O3", "group": "OH", "length_ang": 1.772, "bond_order": 0.78, "charge": -0.88, "hydrogen_bonds_accepted": 0, "angle_from_the_leaving_atom": 69}, {"atoms": "Ge2–O4", "group": "OH", "length_ang": 1.76, "bond_order": 0.81, "charge": -0.89, "hydrogen_bonds_accepted": 0, "angle_from_the_leaving_atom": 84}, {"atoms": "Ge2–F7", "group": "F", "length_ang": 1.778, "bond_order": 0.59, "charge": -0.6, "hydrogen_bonds_accepted": 0, "angle_from_the_leaving_atom": 167}]}, {"point": "the products' complex", "molecules": "GeH₃O₃F₂⁻ + GeH₄O + 3 H₂O", "free_energy_at_25_C_kJ_per_mol": {"ωB97M-V": -0.5, "PBE0-D3(BJ)": 5.8, "r²SCAN-D4": -9.3, "LC-ωPBE-D3(BJ)": 12.7, "ωB97M-V in C-PCM": -1.2}, "energy_without_thermal_terms_by_ωB97M-V_kJ_per_mol": -95.2, "centre": "Ge2", "centre's_charge": 1.79, "centre's_neighbours": [{"atoms": "Ge2–O5", "group": "OH(Ge), which leaves", "length_ang": 3.995, "bond_order": 0, "charge": -0.87, "hydrogen_bonds_accepted": 1}, {"atoms": "Ge2–O1", "group": "OH", "length_ang": 1.803, "bond_order": 0.71, "charge": -0.85, "hydrogen_bonds_accepted": 1}, {"atoms": "Ge2–O3", "group": "OH", "length_ang": 1.802, "bond_order": 0.71, "charge": -0.85, "hydrogen_bonds_accepted": 1}, {"atoms": "Ge2–O4", "group": "OH", "length_ang": 1.792, "bond_order": 0.75, "charge": -0.88, "hydrogen_bonds_accepted": 0}, {"atoms": "Ge2–F7", "group": "F", "length_ang": 1.874, "bond_order": 0.46, "charge": -0.62, "hydrogen_bonds_accepted": 1}, {"atoms": "Ge2–F8", "group": "F", "length_ang": 1.863, "bond_order": 0.47, "charge": -0.61, "hydrogen_bonds_accepted": 1}], "imaginary_modes_counted_as_real_per_cm": ["75i"]}], "barrier": {"at_25_C_kJ_per_mol": {"ωB97M-V": 46.2, "PBE0-D3(BJ)": 48.2, "r²SCAN-D4": 36.8, "LC-ωPBE-D3(BJ)": 56.0, "ωB97M-V in C-PCM": 38.9}, "range_over_the_methods_kJ_per_mol": 19.2, "that_range_as_percent_of_ωB97M-V's_barrier": 42, "by_ωB97M-V_it_runs": "from the separate reactants to saddle 1", "its_parts_by_ωB97M-V_kJ_per_mol": {"energy_in_a_vacuum": -93.6, "the_continuum": 51.8, "zero_point_energy": 16.7, "thermal_enthalpy": -9.9, "minus_T_times_entropy": 81.2}, "the_same_rise_by_the_structures'_B3LYP-D4_kJ_per_mol": 45.6}, "rates": [{"celsius": 25, "barrier_by_ωB97M-V_kJ_per_mol": 46.2, "log10_of_the_rate_per_second_with_1_mol_per_L_of_etchant": {"ωB97M-V": 4.7, "PBE0-D3(BJ)": 4.4, "r²SCAN-D4": 6.3, "LC-ωPBE-D3(BJ)": 3.0, "ωB97M-V in C-PCM": 6.0}, "log10_of_the_dilute_rate_constant_from_the_separate_reactants_by_ωB97M-V_L_per_mol_s": 4.7}, {"celsius": 80, "barrier_by_ωB97M-V_kJ_per_mol": 60.2, "log10_of_the_rate_per_second_with_1_mol_per_L_of_etchant": {"ωB97M-V": 4.0, "PBE0-D3(BJ)": 3.7, "r²SCAN-D4": 5.4, "LC-ωPBE-D3(BJ)": 2.5, "ωB97M-V in C-PCM": 5.0}}], "net_reaction": {"about": "That bond's reaction with the neutral reagent, between separate molecules in the continuum with no explicit water, each at 1 mol/L but for water, which is pure. Against eight measured equilibria, ωB97M-V's net reactions are 28 kJ/mol (109%) too favourable for the four in which HF replaces a borate's OH, and 6 (47%) off on average for the rest. Against the NBS tables (Wagman et al., J. Phys. Chem. Ref. Data 11, Suppl. 2, 1982), ωB97M-V in SMD hydrates a lone HF 14 kJ/mol (43%) too weakly, and a water 4 kJ/mol (16%) too strongly, which by itself makes the side with HF too high.", "smiles": "F + [OH][Ge]([OH])([OH])[O][GeH3] >> [OH][GeH3] + [OH][Ge]([OH])([OH])[F]", "free_energy_at_25_C_kJ_per_mol": {"ωB97M-V": -23.3, "PBE0-D3(BJ)": -22.5, "r²SCAN-D4": -26.0, "LC-ωPBE-D3(BJ)": -22.1, "CCSD(T)": -18.2, "ωB97M-V in C-PCM": -18.5}, "energy_without_thermal_terms_by_ωB97M-V_kJ_per_mol": -16.6}, "other_saddles_or_held_points": {"about": "These are the structures' own B3LYP-D4 energies, with no thermal terms, above the reactants' complex. None is on the paths above.", "list": [{"between": ["intermediate 1", "an adduct"], "is_a_saddle": true, "energy_kJ_per_mol": 22.0, "changing_bonds_ang": ["O–H 1.26", "F–H 1.27", "O–H 1.10", "O–H 1.16"]}, {"between": ["the reactants' complex", "intermediate 2"], "is_a_saddle": true, "energy_kJ_per_mol": 41.7, "changing_bonds_ang": ["Ge–F 2.60", "O–H 1.41", "F–H 1.01"]}]}, "starts_in_the_search": 9764, "series": ["Ge–OGeH₃, with OH or Cl on the centre, in which what changes is the number of Cl groups on the centre", "Ge(OH)–OGeH₃, with OH or OGeH₃ on the centre, in which what changes is the number of OGeH₃ groups on the centre", "Ge–OGeH₃, with GeH₃ or OH on the centre, in which what changes is the number of OH groups on the centre", "Ge(OH)₃ bound to a bridge or a halogen, in which what changes is the group that leaves", "Ge(OH)₃–OGeH₃ with each etchant"], "structures_ang": {"the separate cluster": ["O 0.751 0.957 1.778", "Ge 0.518 -0.441 0.703", "O 2.046 -0.387 -0.206", "O 0.277 -1.965 1.586", "O -0.917 -0.340 -0.299", "Ge -1.359 0.875 -1.596", "H -0.001 1.093 2.377", "H 2.109 -1.090 -0.872", "H 0.998 -2.139 2.215", "H -2.833 0.562 -1.876", "H -1.140 2.277 -1.008", "H -0.447 0.598 -2.801"], "the reactants' complex": ["O 0.608 0.664 1.436", "Ge 0.208 -1.022 1.060", "O 1.254 -1.760 -0.159", "O 0.492 -1.845 2.608", "O -1.468 -1.164 0.500", "Ge -3.017 -0.827 1.426", "F 2.183 1.561 -2.032", "F 1.229 -0.472 -2.491", "O -0.159 2.230 -0.623", "O 3.256 1.292 0.538", "O -1.407 0.126 -1.994", "H 0.277 1.280 0.721", "H 1.232 -1.287 -1.031", "H 0.393 -2.809 2.542", "H -3.996 -0.381 0.335", "H -2.711 0.275 2.450", "H -3.423 -2.151 2.089", "H 1.740 0.584 -2.271", "H -0.722 1.588 -1.118", "H 0.686 2.206 -1.115", "H 2.421 1.047 0.988", "H 2.978 1.406 -0.392", "H -1.542 -0.395 -1.173", "H -0.512 -0.144 -2.294"], "saddle 1": ["O -0.514 1.007 -1.793", "Ge -0.096 1.390 -0.113", "O 0.272 3.109 0.180", "O -1.685 1.289 0.787", "O 0.756 0.125 0.793", "Ge 0.562 -0.268 2.570", "F 2.059 1.669 -1.061", "F 2.798 -0.086 -2.354", "O 1.395 -1.971 -0.884", "O -2.707 -1.247 0.489", "O -1.215 -1.629 -1.827", "H -0.823 0.064 -1.869", "H 1.130 3.305 -0.232", "H -2.321 1.961 0.495", "H 0.387 1.057 3.324", "H -0.657 -1.191 2.712", "H 1.876 -0.982 2.913", "H -2.361 -1.757 1.237", "H 1.190 -1.293 -0.200", "H -0.310 -1.889 -1.533", "H -2.383 -0.326 0.648", "H 1.942 -1.465 -1.520", "H 2.457 0.734 -1.760", "H -1.752 -1.605 -1.001"], "intermediate 1": ["O 1.093 1.361 -0.525", "Ge 0.754 0.308 0.893", "O 1.934 0.129 2.242", "O -0.854 -0.521 1.015", "O 1.501 -1.157 -0.005", "Ge 2.249 -2.623 0.793", "F -0.008 1.814 1.801", "F 0.897 -1.464 -2.283", "O -1.735 -0.934 -1.582", "O -2.146 1.733 -2.042", "O -2.174 2.925 0.494", "H 0.752 2.254 -0.361", "H 1.746 0.780 2.936", "H -1.489 0.051 1.474", "H 3.683 -2.253 1.195", "H 1.376 -2.993 2.000", "H 2.213 -3.693 -0.308", "H -0.877 -1.161 -1.996", "H 1.179 -1.322 -1.271", "H -1.504 -0.850 -0.628", "H -2.999 1.825 -2.491", "H -2.020 0.756 -1.928", "H -1.408 2.543 0.969", "H -2.161 2.492 -0.390"], "saddle 2": ["O -1.311 1.384 -2.495", "Ge -0.968 0.103 -1.269", "O -1.894 0.018 0.294", "O 0.241 -1.162 -1.621", "O 0.267 1.313 -0.451", "Ge 0.112 3.139 -0.431", "F -2.294 -0.964 -2.072", "F 2.389 -1.538 -0.084", "O -0.405 -1.004 2.413", "O 1.618 0.349 1.301", "O 0.900 -3.197 1.305", "H -2.035 1.093 -3.072", "H -2.680 -0.536 0.165", "H 1.053 -1.167 -1.055", "H 0.627 3.663 -1.778", "H 1.015 3.560 0.738", "H -1.362 3.484 -0.183", "H 2.038 -0.432 0.776", "H -1.001 -0.676 1.699", "H -0.051 -1.858 2.066", "H 0.927 -0.093 1.875", "H 0.965 0.856 0.461", "H 0.358 -3.702 0.681", "H 1.491 -2.632 0.738"], "intermediate 2": ["O -2.335 0.349 -1.112", "Ge -1.101 1.636 -1.030", "O 0.244 1.642 -2.198", "O -1.168 2.871 0.280", "O -0.009 0.612 0.330", "Ge -0.324 0.637 2.163", "F -2.114 2.705 -2.142", "F 0.930 -1.620 -0.398", "O -1.636 -2.152 -0.140", "O 2.376 -2.611 1.582", "O 2.412 -0.048 -1.886", "H 0.370 -0.275 0.021", "H 1.013 1.064 -1.973", "H -1.745 3.602 0.007", "H 0.402 1.877 2.687", "H -1.843 0.686 2.336", "H 0.298 -0.678 2.643", "H -2.055 -0.508 -0.708", "H -0.657 -2.089 -0.271", "H -1.937 -2.816 -0.777", "H 1.992 -2.234 2.388", "H 1.825 -2.235 0.851", "H 1.948 -0.723 -1.330", "H 3.114 0.305 -1.319"], "saddle 3": ["O -1.677 1.836 0.550", "Ge -0.400 1.787 1.756", "O 0.919 2.924 1.427", "O -0.010 0.222 2.459", "O 1.178 0.907 -0.359", "Ge 0.518 0.892 -2.056", "F -1.106 2.587 3.178", "F 1.231 -1.407 0.855", "O -0.960 -2.419 -0.152", "O 2.726 -2.313 -1.164", "O -2.868 -0.514 0.142", "H -2.117 0.945 0.421", "H 1.406 2.524 0.676", "H 0.468 -0.411 1.851", "H -0.782 0.075 -2.081", "H 0.289 2.374 -2.374", "H 1.590 0.259 -2.963", "H 1.291 -0.006 0.010", "H -0.111 -2.055 0.216", "H -0.785 -2.561 -1.094", "H 2.579 -1.646 -1.850", "H 2.193 -1.994 -0.396", "H -2.178 -1.222 0.036", "H -3.392 -0.784 0.911"], "the products' complex": ["O -1.548 1.344 -0.680", "Ge -1.475 -0.400 -1.134", "O 0.074 -1.307 -0.977", "O -2.949 -1.237 -1.716", "O -0.287 -0.199 2.675", "Ge 1.019 -1.440 2.965", "F -0.981 0.060 -2.882", "F -1.953 -0.838 0.613", "O 0.462 1.988 1.183", "O 2.150 0.561 -0.518", "O 1.303 1.660 -2.979", "H -1.377 1.892 -1.463", "H 0.090 -1.799 -0.140", "H -2.996 -1.185 -2.684", "H 0.568 -2.323 4.141", "H 1.192 -2.261 1.677", "H 2.264 -0.614 3.311", "H 1.691 1.361 -2.126", "H 0.268 1.262 1.824", "H 1.522 -0.173 -0.686", "H 1.660 1.124 0.128", "H -0.923 -0.491 1.986", "H 0.486 1.129 -3.046", "H -0.262 1.888 0.527"]}, "run_times": ["search by a learned potential (OrbMol-v2) plus a model of solvation (24 atoms): 721 s on 32 vCPUs (AMD EPYC).", "convergence of saddles, with the descents to their ends, by B3LYP-D4 in C-PCM water, in PySCF, 5 runs (24 atoms): 293 to 690 s each on 8 vCPUs (AMD EPYC).", "relaxation of the lowest candidates by B3LYP-D4 in C-PCM water, in PySCF, 6 runs (24 atoms): 110 to 646 s each on 8 vCPUs (AMD EPYC, Intel Xeon).", "vibrations by B3LYP-D4 in C-PCM water, in PySCF, 8 runs (12 to 24 atoms): 163 to 1,097 s each on 16 vCPUs (AMD EPYC, Intel Xeon).", "def2-TZVPD single points in PySCF, in four functionals in SMD water, and in ωB97M-V also in C-PCM and a vacuum, 13 runs (2 to 24 atoms): 11 to 1,532 s each on 4 vCPUs (AMD EPYC, Intel Xeon).", "search by a learned potential (OrbMol-v2) plus a model of solvation, 2 runs (12 atoms): 112 to 333 s each on 16 vCPUs (AMD EPYC).", "relaxation of the lowest candidates by B3LYP-D4 in C-PCM water, in PySCF, 5 runs (2 to 12 atoms): 12 to 258 s each on 4 vCPUs (AMD EPYC).", "vibrations by B3LYP-D4 in C-PCM water, in PySCF, 4 runs (2 to 12 atoms): 7 to 189 s each on 4 vCPUs (AMD EPYC).", "search by a learned potential (OrbMol-v2) plus a model of solvation, 3 runs (2 to 8 atoms): 11 to 182 s each on 4 vCPUs (AMD EPYC)."]}